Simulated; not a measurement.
{"formula": "Ti3SiC2", "space_group": "P6_3/mmc", "property": "sound speeds, the Debye temperature, and rough estimates of the thermal conductivity", "method": {"name": "Christoffel's equation for sound, starting from the crystal as relaxed in r²SCAN+D3", "program": "dft", "run_in": "r²SCAN+D3", "by_quantity": ["Debye temperature, longitudinal speed of sound, transverse speed of sound: r²SCAN+D3, from the elastic constants"], "in_general": "The elastic constants, from strained cells in the ground state's own method, give the speeds and the Debye temperature. Cahill's model gives the conductivity of a glass, and Slack's formula a rough one for the crystal, with no scattering calculated and the anharmonicity guessed from Poisson's ratio. In our test on 51 measured crystals, with r²SCAN's elastic constants, Slack's was typically off by a factor of 2.6, either way. The ground state's own program gives the stresses. Our own scripts fit the elastic constants to them, and apply the published formulas."}, "structure": {"cell": {"a": 3.051, "c": 17.593}, "sites": [["Ti", "2a", 0, 0, 0], ["Ti", "4f", "1/3", "2/3", 0.1353], ["Si", "2b", 0, 0, 0.25], ["C", "4f", "1/3", "2/3", 0.5725]], "relaxed_in": "r²SCAN+D3", "starting_structure": "a measured one from the Crystallography Open Database"}, "values": {"longitudinal_sound_speed_of_a_polycrystal_in_km/s": 9.42, "shear_sound_speed_of_a_polycrystal_in_km/s": 5.8, "Debye_mean_of_the_sound_speeds_in_km/s": 6.4, "highest_sound_speed_in_any_direction_in_km/s": 9.56, "lowest_sound_speed_in_any_direction_in_km/s": 5.54, "acoustic_impedance_of_a_polycrystal_in_MRayl": 43.1, "Debye_temperature_from_the_elastic_constants_in_K": 836, "least_lattice_thermal_conductivity_at_300_K_by_Cahill's_model_in_W/(m_K)": 1.54, "lattice_thermal_conductivity_at_300_K_by_Slack's_formula_in_W/(m_K)": null}, "notes_on_the_results": {"notes": ["Sound, from the elastic constants by the DFT code's r²SCAN+D3: in a polycrystal 9.42 km/s lengthwise and 5.80 in shear, from a bulk modulus of 200 GPa, a shear modulus of 154 GPa and a density of 4.58 g/cm³. Its acoustic impedance is 43.1 MRayl.", "The three waves' speeds in km/s are 9.28, 6.05 and 5.74 along a; 9.20, 6.05 and 6.05 along c. Over all directions they range from 5.54 to 9.56.", "Debye temperature: 836 K, from a mean speed of 6.40 km/s, which is over the single crystal's directions and weights the slowest waves most.", "Cahill's model gives 1.54 W/(m K) at 300 K for the conductivity that its lattice would have as a glass, which is roughly the least that it could have.", "In r²SCAN+D3 it is a metal, whose electrons carry and scatter heat, so Slack's estimate is left out."]}, "run_times": {"this_calculation": ["r²SCAN+D3 relaxation in a fixed cell for the elastic constants, 4 runs (12 atoms, 1,936 k-points): from 17 s (4 steps) to 2.8 min (5 steps) on 16 vCPUs, summing to 5.2 min."]}}